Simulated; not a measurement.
{"formula": "Ca12Be17O29", "space_group": "F-43m", "property": "elastic stiffness", "method": {"name": "r²SCAN, from the stresses under strains of about 1% with the atoms relaxed, at 0 K", "program": "dft", "known_error": "In our tests of r²SCAN on semiconductors and insulators without moments, the bulk modulus was typically 6% from the measured one (167 crystals), and the shear modulus 4%, mostly too high (57)."}, "notes": ["The constants are the independent ones, in Voigt's notation.", "The first three moduli are a polycrystal's, as Hill's means of Reuss's and Voigt's bounds, and they give the sound speeds and the Debye temperature. The hydrostatic bulk modulus is a single crystal's, in the limit of zero pressure. The minimum conductivity is Cahill's estimate of what vibrations alone would carry in the same solid fully disordered, at high temperature, and isn't the crystal's.", "An elastically stable crystal can still have unstable vibrations.", "The remaining notes are on the crystal's structure and ground state.", "The gap in r²SCAN is typically 20 to 30% too narrow, by our tests."], "values": {"bulk_modulus_GPa": 113, "shear_modulus_GPa": 66.0, "young_modulus_GPa": 166, "poisson_ratio": 0.26, "elastically_stable": true, "elastic_constants_GPa": {"C11": 201, "C12": 68.6, "C44": 65.9}, "density_g_per_cm3": 2.68, "hydrostatic_bulk_modulus_GPa": 113, "bulk_modulus_bounds_GPa": [113, 113], "shear_modulus_bounds_GPa": [66.0, 66.0], "universal_anisotropy_index": 0.0, "bulk_over_shear_modulus": 1.71, "young_moduli_along_x_y_z_GPa": [166, 166, 166], "linear_compressibilities_along_x_y_z_per_TPa": [2.96, 2.96, 2.96], "longitudinal_sound_speed_km_per_s": 8.66, "transverse_sound_speed_km_per_s": 4.97, "mean_sound_speed_km_per_s": 5.52, "debye_temperature_K": 722, "minimum_lattice_thermal_conductivity_W_per_m_K": 2.0}, "structure": {"cell": {"a": 13.969}, "sites": [["Ca", "24f", 0.2065, 0, 0], ["Ca", "24g", 0.504, 0.25, 0.25], ["Be", "4a", 0, 0, 0], ["Be", "16e", 0.1744, 0.1744, 0.1744], ["Be", "16e", 0.3435, 0.3435, 0.3435], ["Be", "16e", 0.6585, 0.6585, 0.6585], ["Be", "16e", 0.8623, 0.8623, 0.8623], ["O", "4c", 0.25, 0.25, 0.25], ["O", "16e", 0.9309, 0.9309, 0.9309], ["O", "48h", 0.1135, 0.1135, 0.2508], ["O", "48h", 0.1142, 0.1142, 0.7493]], "relaxed_in": "r²SCAN", "starting_structure": "a measured one from the Crystallography Open Database"}, "ground_state": {"method": "r²SCAN", "program": "dft", "energy_above_hull_meV_per_atom": 21, "magnetic_order": "none"}, "run_times": {"this_property": ["r²SCAN relaxation in a fixed cell for the elastic constants, 3 runs (58 atoms, 3×3×3 k-mesh): from 20 s (2 steps) to 45 s (5 steps) on 16 vCPUs (AMD EPYC), summing to 1.7 min."]}}